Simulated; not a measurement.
{"formula": "Ag2Nb4O11", "space_group": "Cc", "property": "Pockels effect", "method": {"name": "r²SCAN perturbation theory for χ⁽²⁾, the Raman tensors, the Born charges and the vibrations at Γ, in a clamped cell at 0 K and at low optical frequency", "program": "The DFT code, with our own scripts for combining those by Veithen, Gonze and Ghosez's formula", "known_error": "In our tests on ten bulk crystals with gaps over 1.5 eV in r²SCAN, a main entry was typically 16% from the measured one and 0.6 to 1.3 times it, but three or four times off against films of AlN and GaN, and other entries were rougher."}, "notes": ["r is in Voigt's notation, with x along a, y along b and z normal to both. Symmetry gives the entries that aren't listed, and all change sign in the inverted crystal.", "Each largest value is over all polarisations of the light and directions of the field. The field's sense, which isn't given, is the one that makes r positive, and its parts' signs follow that.", "A field E changes the refractive index n by −n³rE/2.", "The electrons' and the ions' parts are given for the six largest entries only.", "The remaining notes are on the crystal's structure and ground state.", "r²SCAN puts Cu's and Ag's filled d levels too high, so such a compound's gap is typically 0.8 to 1.5 eV too narrow, and can close."], "values": {"largest_r_pm_per_V": 76.3, "largest_n3r_pm_per_V": 1212, "largest_n3r_over_the_permittivity_along_the_field_pm_per_V": 9.45, "of_the_largest_r": {"light_polarised": "at θ = 3° from z and φ = 0° from x", "field": "at θ = 13° from z and φ = 180° from x", "electrons_part_pm_per_V": 1.89, "ions_part_pm_per_V": 74.4, "clamped_permittivity_along_the_field": 209.0, "vibrations_that_give_most": [{"frequency_cm-1": 84, "part_pm_per_V": 17.1, "kinetic_energy": "63% on Ag, 19% on Nb and 18% on O"}, {"frequency_cm-1": 134, "part_pm_per_V": 13.6, "kinetic_energy": "59% on Nb and 40% on O"}, {"frequency_cm-1": 78, "part_pm_per_V": 9.41, "kinetic_energy": "51% on Ag and 42% on Nb"}]}, "of_the_largest_n3r_over_the_permittivity": {"light_polarised": "at θ = 6° from z and φ = 0° from x", "field": "at θ = 52° from z and φ = 0° from x", "refractive_index": 2.507, "r_pm_per_V": 33.6, "electrons_part_pm_per_V": 1.38, "ions_part_pm_per_V": 32.2, "clamped_permittivity_along_the_field": 56.1, "vibrations_that_give_most": [{"frequency_cm-1": 84, "part_pm_per_V": 8.52, "kinetic_energy": "63% on Ag, 19% on Nb and 18% on O"}, {"frequency_cm-1": 134, "part_pm_per_V": 4.39, "kinetic_energy": "59% on Nb and 40% on O"}]}, "r_pm_per_V": {"r33": 74.2, "r42": 30.3, "r31": -17.0, "r62": 8.67, "r11": 8.03, "r23": 5.57, "r53": 4.47, "r51": 2.79, "r13": -2.75, "r21": 0.71}, "electrons_parts_pm_per_V": {"r33": 1.96, "r42": 0.28, "r31": 0.14, "r62": 0.27, "r11": 0.27, "r23": 0.28}, "ions_parts_pm_per_V": {"r33": 72.3, "r42": 30.0, "r31": -17.2, "r62": 8.4, "r11": 7.75, "r23": 5.28}, "refractive_indices_for_light_polarised": {"at θ = 76° from z and φ = 0° from x": 2.396, "along b": 2.481, "at θ = 14° from z and φ = 180° from x": 2.523}}, "structure": {"cell": {"a": 11.048, "b": 6.106, "c": 12.822, "beta": 105.65}, "sites": [["Ag", "4a", 0, 0.2367, 0], ["Ag", "4a", 0.1588, 0.261, 0.4807], ["Nb", "4a", 0.0746, 0.3765, 0.7466], ["Nb", "4a", 0.2464, 0.0732, 0.2343], ["Nb", "4a", 0.3349, 0.2384, 0.9938], ["Nb", "4a", 0.3915, 0.4244, 0.7357], ["O", "4a", -0.0094, 0.3656, 0.5728], ["O", "4a", 0.0692, 0.019, 0.7362], ["O", "4a", 0.1474, 0.3645, 0.8943], ["O", "4a", 0.1831, 0.3617, 0.231], ["O", "4a", 0.2315, 0.087, 0.0744], ["O", "4a", 0.2259, 0.2558, 0.7044], ["O", "4a", 0.3022, 0.0071, 0.3871], ["O", "4a", 0.3385, 0.4896, 0.5774], ["O", "4a", 0.4087, 0.2452, 0.2587], ["O", "4a", 0.3999, 0.4142, 0.8885], ["O", "4a", 0.4534, 0.1353, 0.7358]], "relaxed_in": "r²SCAN", "starting_structure": "a measured one from the Crystallography Open Database"}, "ground_state": {"method": "r²SCAN", "program": "dft", "energy_above_hull_meV_per_atom": 4, "magnetic_order": "none"}, "notes_on_the_results": {"notes": ["The electrons' response keeps r²SCAN's own gap, which is about 2.5 eV on its k-mesh, though a mesh can miss the band edges. The cell is clamped, as above its acoustic resonances, so the part that a piezoelectric strain adds is left out.", "The product n³r is largest for about the same light and field as r."]}, "run_times": {"this_property": ["r²SCAN DFPT Raman tensors and χ⁽²⁾ with their ground state (34 atoms, 32 k-points, further k-points of its own for the field's response): 4.4 min on 16 vCPUs (AMD EPYC).", "r²SCAN DFPT Γ-point phonons, permittivity and Born charges with their ground state (34 atoms, 48 k-points, further k-points of its own for the field's response): 8.4 min on 16 vCPUs (Intel Xeon Platinum 8259CL).", "r²SCAN DFPT Γ-point phonons with their ground state (34 atoms, 144 k-points): 15 s on one H100 GPU.", "Together these used 3.4 vCPU-hours and 15 s of an H100."]}}